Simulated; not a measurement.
{"formula": "C10H6N2O4Se2", "space_group": "P2_1/c", "property": "orbital make-up of the electronic states", "method": {"name": "r²SCAN+rVV10, with Löwdin's projections of the states", "program": "our DFT code", "known_error": "In our tests on 61 crystals, our DFT code and VASP agreed within 0.05 eV on a centre and 1 point on a share nine times in ten, but another choice of orbitals often changes a share by 10 to 60% of itself, and typically moves a centre by 0.1 eV, or by 0.3 for an early metal's d and 0.7 for a metal's p."}, "notes": ["Our DFT code projects the states on free atoms' orbitals, made orthogonal by Löwdin's method, and our own script averages over energy, so counts and shares are approximate.", "A shell's centre is the mean energy of the middle 80% of its filled states, over all its element's atoms, and its marks are the means around their 10% and 90% points. Its count includes its share of the bonds, so a formally empty shell has one too.", "Energies are from the valence-band top, and states are counted down to −12 eV. A shell may have gaps between its marks, so its centre is a mean and needn't be a level. Weight in a distant band can pull a mark far out, and the centre too.", "The shares of the highest filled and the lowest empty state are means over any states that are degenerate with them. Those within 0.3 eV can differ, since a flatter band nearby can outweigh that state.", "The rest of the states lies in shells that aren't named, such as most elements' outer s, or in no orbital, as between the atoms.", "These states are calculated without spin–orbit coupling, which would split Se 4p."], "caution": "Some of these results are doubtful; see the notes after them.", "structure": {"cell": {"a": 8.842, "b": 5.138, "c": 14.656, "beta": 123.61}, "sites": [["C", "4e", 0.0361, 0.1825, 0.0915], ["C", "4e", 0.0943, 0.1557, 0.6901], ["C", "4e", 0.1635, 0.0005, 0.1197], ["C", "4e", 0.3069, 0.0304, 0.2389], ["C", "4e", 0.3492, 0.167, 0.8865], ["H", "4e", 0.2492, 0.1437, 0.9073], ["H", "4e", 0.4482, 0.1859, 0.4389], ["H", "4e", 0.4181, -0.0173, 0.8967], ["O", "4e", 0.0147, 0.5286, 0.1961], ["O", "4e", 0.4385, 0.6079, 0.7946], ["N", "4e", 0.2585, 0.2448, 0.2745], ["Se", "4e", 0.1866, 0.7366, 0.0393]], "relaxed_in": "r²SCAN+rVV10", "starting_structure": "a measured one from the Crystallography Open Database"}, "values": {"filled_shells": {"C 2p": {"electrons_per_atom": 2.3, "centre_eV": -6.11, "lower_mark_eV": -9.6, "upper_mark_eV": -2.8}, "H 1s": {"electrons_per_atom": 0.6, "centre_eV": -5.77, "lower_mark_eV": -8.6, "upper_mark_eV": -3.2}, "O 2p": {"electrons_per_atom": 4.6, "centre_eV": -4.35, "lower_mark_eV": -7.4, "upper_mark_eV": -1.8}, "N 2p": {"electrons_per_atom": 2.9, "centre_eV": -5.37, "lower_mark_eV": -10.2, "upper_mark_eV": -1.7}, "Se 4p": {"electrons_per_atom": 3.7, "centre_eV": -3.69, "lower_mark_eV": -7.0, "upper_mark_eV": -0.2}}, "shares_within_0.3_eV_of_the_valence_band_top_percent": {"Se 4p": 63, "C 2p": 25, "N 2p": 8, "O 2p": 1, "H 1s": 1, "the rest": 1}, "shares_within_0.3_eV_of_the_conduction_band_bottom_percent": {"C 2p": 68, "O 2p": 27, "Se 4p": 2, "the rest": 3}, "shares_of_the_highest_filled_state_percent": {"Se 4p": 59, "C 2p": 29, "N 2p": 7, "O 2p": 2, "H 1s": 1, "the rest": 1}, "shares_of_the_lowest_empty_state_percent": {"C 2p": 69, "O 2p": 27, "Se 4p": 1, "the rest": 3}}, "ground_state": {"method": "r²SCAN+rVV10", "program": "our DFT code", "energy_above_hull_meV_per_atom": 301, "magnetic_order": "none"}, "notes_on_the_results": {"notes": ["What a shell has below the lowest energy that is counted, as in the 2s bands of N, O and F, is left out, so its count can be short. That limit may run through a band here, so the marks and centres of N 2p may depend on it.", "The remaining notes are on the crystal's structure and ground state.", "Its volume ends 7% smaller than in the measured structure from which it began. The calculation leaves out thermal and zero-point expansion.", "In our tests on crystals of molecules, so narrow a gap in r²SCAN+rVV10 was typically 25 to 40% narrower than HSE06's, which may itself be too narrow."]}, "run_times": {"this_property": ["Our DFT code, r²SCAN+rVV10 single point with density of states (48 atoms, 45 k-points, 385-point k-mesh for the density of states): 71 s on 16 vCPUs (AMD EPYC)."]}}